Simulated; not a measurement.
{"formula": "FrOsCl6", "space_group": "C2/c", "property": "band gap", "method": {"name": "HSE06, without phonons or spin–orbit coupling", "program": "dft", "known_error": "In our one test on a magnet of a 4d or 5d metal HSE06's gap was about 2 eV wider than the measured one, and in 44 magnetic insulators of 3d metals it missed by 0.7 eV on average."}, "notes": ["Whether the gap is direct is judged in the zone of the magnetic cell, which is twice as large as the crystal's primitive cell and folds its bands.", "Spin–orbit coupling, which is left out, may change this gap.", "The remaining notes are on the crystal's structure and ground state.", "Nearly all the compounds of Fr from which the hull is built are copies of like elements' compounds, so a missing competing phase is likelier than usual.", "The magnetic orders were compared without spin–orbit coupling, which is strong on Os, and can change which is lowest.", "r²SCAN+rVV10 can choose the wrong magnetic order, or give one to a crystal that really has none."], "caution": "The crystal's structure or ground state is in some doubt; see the notes after the results.", "structure": {"cell": {"a": 12.076, "b": 6.277, "c": 12.177, "beta": 102.34}, "sites": [["Fr", "4e", 0, 0.1202, 0.25], ["Os", "4c", 0.25, 0.25, 0], ["Cl", "8f", 0.079, 0.378, 0.8987], ["Cl", "8f", 0.1597, 0.0531, 0.5424], ["Cl", "8f", 0.2166, 0.416, 0.1592]], "relaxed_in": "r²SCAN+rVV10", "starting_structure": "a guess, made by putting other elements into another crystal's structure, with its cell estimated from like compounds, by learned potentials and a fit to DFT's volumes"}, "values": {"band_gap_eV": 2.25, "gap_type": "indirect", "least_direct_gap_eV": 2.3, "band_gap_with_spin_orbit_eV": null}, "ground_state": {"method": "r²SCAN+rVV10", "program": "dft", "energy_above_hull_meV_per_atom": 0, "band_gap_eV": 1.23, "band_gap_with_spin_orbit_eV": 1.05, "magnetic_order": "antiferromagnetic"}, "notes_on_the_results": {"notes": ["HSE06 with spin–orbit coupling isn't set up here for magnets. The change that the coupling makes in r²SCAN+rVV10 would leave a gap of 2.07 eV, but what it does to this partly filled shell there needn't hold in HSE06.", "The remaining notes are on the crystal's structure and ground state.", "The ground state's band edges weren't searched for again with spin–orbit coupling, so its gap with that may be too wide."]}, "run_times": {"this_property": ["HSE06 single point with band energies (32 atoms, 6 k-points, bands at 3 k-points, spin-polarised): 2.8 min on 32 vCPUs (Intel Xeon)."]}}